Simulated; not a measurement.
{"formula": "Ca3(AsO4)2", "space_group": "C2/m", "property": "band gap", "method": {"name": "HSE06, without phonons or spin–orbit coupling, but for the values that name the coupling", "program": "dft", "known_error": "In our tests on crystals other than halides to which it gave 4 to 6 eV, HSE06 missed 14 measured band gaps by 0.4 eV on average, nearly always too narrow, and 28 edges of absorption by as much, either way."}, "notes": ["HSE06's band edges were sought on its k-mesh, at points where the ground state's bands lie at or near their edges, and where its own levels pointed to a narrower gap. So a place that symmetry doesn't fix is usually taken from those bands, and is only rough.", "Coordinates of k are in the reciprocal axes of the conventional cell."], "structure": {"cell": {"a": 9.881, "b": 6.742, "c": 5.748, "beta": 113.12}, "sites": [["Ca", "2a", 0, 0, 0], ["Ca", "4h", 0, 0.2731, 0.5], ["As", "4i", 0.3154, 0, 0.8696], ["O", "4i", 0.1254, 0, 0.7336], ["O", "4i", 0.3602, 0, 0.1852], ["O", "8j", 0.1302, 0.292, 0.2328]], "relaxed_in": "r²SCAN", "starting_structure": "a calculated one from the Alexandria database"}, "values": {"band_gap_eV": 5.48, "gap_type": "indirect", "valence_top_at": "near k = (0.4, 0, 0.26)", "conduction_bottom_at": "Γ", "least_direct_gap_eV": 5.61, "least_direct_gap_at": "Γ", "band_gap_with_spin_orbit_eV": 5.48}, "ground_state": {"method": "r²SCAN", "program": "dft", "energy_above_hull_meV_per_atom": 54, "band_gap_eV": 4.27, "magnetic_order": "none"}, "notes_on_the_results": {"notes": ["Spin–orbit coupling doesn't change the gap in r²SCAN on this structure, and so is taken not to change HSE06's.", "The remaining notes are on the crystal's structure and ground state.", "The crystal lies 54 meV per atom above another structure of this formula, one from the Materials Project in space group R3."]}, "run_times": {"this_property": ["HSE06 single point with band energies (13 atoms, 36 k-points, bands at 5 k-points): 13 s on 16 vCPUs (AMD EPYC).", "r²SCAN+SOC single point with band energies (13 atoms, 60 k-points, with a search for the band edges over many further k-points): 14 s on 16 vCPUs (AMD EPYC).", "Together these used 7.2 vCPU-minutes.", "Of these, the runs added for a study of the band edges with spin–orbit coupling (methods run: r²SCAN+SOC) used 3.7 vCPU-minutes.", "A calculation may also rest on runs that weren't added for it."]}}